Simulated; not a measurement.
{"formula": "ScInS3", "space_group": "Cmc2_1", "property": "Seebeck coefficient against doping and temperature", "of": {"carriers": "electrons"}, "method": {"name": "Boltzmann equation at a constant relaxation time, on HSE06's bands with spin–orbit coupling, as our own script fitted them to its levels and r²SCAN's", "program": "The DFT code and BoltzTraP2 26.3.1", "known_error": "In our only tests with gaps over 1 eV in r²SCAN, on three oxides and TiCoSb, whose gaps reach 2.2 eV, it fell short of all 14 measured coefficients, typically by a third. Our checks add no k-points between the lines that a note describes, so a value can occasionally be off by several times what they show, above all where many bands cross near an edge, as in a supercell."}, "notes": ["Each mass is that of one parabolic band with as many electrons and the same conductivity or Seebeck coefficient.", "The values without an axis are for grains of all orientations side by side.", "While one sign of carrier conducts, the coefficient depends on how the relaxation time changes with energy, and not on its length. The second set of values has scattering in proportion to the density of states, which in doped crystals missed measurements by more, nearly always falling short, and sometimes had the wrong sign.", "The highest power factor is sought among the dopings of 10¹⁷ to 10²¹ per cm³ that give the coefficient the carriers' own sign, and leave the Fermi level within 0.5 eV of the gap.", "Doping only moves the Fermi level in the static crystal's bands, which is crude at 10²¹ per cm³. Phonon drag and polarons are left out, and whether the crystal can be so doped or so heated isn't calculated.", "The remaining notes are on the crystal's structure and ground state.", "The gap in r²SCAN+rVV10 is typically 20 to 30% too narrow, by our tests."], "structure": {"cell": {"a": 3.87, "b": 19.009, "c": 6.332}, "sites": [["Sc", "4a", 0, 0.1698, 0], ["In", "4a", 0, 0.3897, 0.0615], ["S", "4a", 0, 0.0602, 0.7466], ["S", "4a", 0, 0.2738, 0.2669], ["S", "4a", 0, 0.3924, 0.682]], "relaxed_in": "r²SCAN+rVV10", "starting_structure": "a calculated one from the Alexandria database"}, "values": {"net_doping_per_cm3": [1e+18, 1e+19, 1e+20, 1e+21], "seebeck_coefficient_microvolt_per_K": {"300 K": [-591, -396, -220, -78], "600 K": [-704, -506, -311, -130], "900 K": [-750, -551, -354, -162]}, "seebeck_coefficient_with_scattering_by_density_of_states_microvolt_per_K": {"300 K": [-503, -306, -125, -55], "600 K": [-618, -420, -230, -85], "900 K": [-681, -483, -288, -113]}, "seebeck_coefficient_by_axis_microvolt_per_K": {"a": {"300 K": [-559, -362, -185, -73], "600 K": [-681, -483, -292, -130], "900 K": [-742, -544, -348, -165]}, "b": {"300 K": [-562, -365, -180, -51], "600 K": [-654, -456, -262, -85], "900 K": [-699, -501, -304, -113]}, "c": {"300 K": [-666, -469, -282, -83], "600 K": [-734, -535, -336, -133], "900 K": [-761, -562, -364, -163]}}, "conductivity_over_relaxation_time_1e18_per_ohm_m_s": {"300 K": [0.029, 0.29, 2.9, 27], "600 K": [0.027, 0.27, 2.7, 25], "900 K": [0.024, 0.24, 2.4, 22]}, "conductivity_over_relaxation_time_by_axis_1e18_per_ohm_m_s": {"a": {"300 K": [0.054, 0.53, 4.9, 33], "600 K": [0.039, 0.39, 3.8, 31], "900 K": [0.033, 0.33, 3.2, 28]}, "b": {"300 K": [0.0069, 0.068, 0.64, 3.6], "600 K": [0.0046, 0.046, 0.44, 3.0], "900 K": [0.0032, 0.032, 0.31, 2.3]}, "c": {"300 K": [0.026, 0.27, 3.2, 46], "600 K": [0.038, 0.38, 3.9, 41], "900 K": [0.037, 0.37, 3.7, 36]}}, "fermi_level_above_the_conduction_band_bottom_eV": {"300 K": [-0.1, -0.04, 0.03, 0.15], "600 K": [-0.28, -0.16, -0.03, 0.13], "900 K": [-0.48, -0.3, -0.12, 0.1]}, "conductivity_mass_in_electron_masses": {"300 K": [0.98, 0.98, 0.98, 1.0], "600 K": [1.0, 1.0, 1.0, 1.1], "900 K": [1.2, 1.2, 1.2, 1.3]}, "seebeck_mass_in_electron_masses": {"300 K": [2.1, 2.2, 2.5, 2.7], "600 K": [2.6, 2.6, 2.6, 2.5], "900 K": [2.4, 2.4, 2.4, 2.3]}, "highest_power_factor_over_relaxation_time_1e10_W_per_m_K2_s": {"300 K": 21, "600 K": 44, "900 K": 58}, "doping_at_that_power_factor_per_cm3": {"300 K": 4e+20, "600 K": 7e+20, "900 K": 8e+20}, "seebeck_coefficient_at_that_power_factor_microvolt_per_K": {"300 K": -129, "600 K": -162, "900 K": -178}, "gap_of_these_bands_eV": 2.67}, "ground_state": {"method": "r²SCAN+rVV10", "program": "dft", "energy_above_hull_meV_per_atom": 52, "magnetic_order": "none"}, "notes_on_the_results": {"notes": ["The bands are r²SCAN's, corrected by a fit to HSE06's own levels at 42 k-points. Near the edges the fit misses a point that is left out of it by about 3 meV, on average.", "The bands have a gap of 2.67 eV, against a gap of 1.99 eV in r²SCAN with spin–orbit coupling.", "Within 0.3 eV of their bottom, the conduction bands have minima at the zone-boundary point k = (0, 1, 0) (one valley), at the zone-boundary point k = (0.5, 0.5, 0.5) (one valley, shared by 2 bands, 0.08 eV higher) and at Γ (one valley, 0.12 eV higher). Here k is in the reciprocal axes of the conventional cell. Valleys with a barrier of under 15 meV between them count as one. Where two bands cross, the interpolation can make the crossing look like a valley.", "The sums count the calculated bands' states within 1.2 eV of the band edges, with BoltzTraP2's limit on the Fermi function's argument (fd._FD_XMAX) set to 60. For the second set, our script finds the mean squared velocity at each energy in bins of 0.005 meV, on up to eight randomly shifted k-meshes.", "BoltzTraP2 interpolated the bands from 456 k-points that symmetry leaves distinct, and misses further points near the edges by about 1 meV. The crystal's lattice planes lie up to 9.5 Å apart, so each k-point near a band edge was put on a line of 16 across the zone, at right angles to those planes. As a check, the sums were repeated with lines of half as many, and with a Fourier series that is smoother from one line to the next, each time with other random shifts. That changes the given tables of Seebeck coefficients and conductivities by 2% or less, with a coefficient's size taken as at least 86 μV/K and at most 500."]}, "run_times": {"this_property": ["r²SCAN single point, 2 runs (10 atoms): 6 s (36 k-points) and 12 s (200 k-points) on 4 vCPUs (AMD EPYC).", "r²SCAN single point with band energies, 2 runs (10 atoms, 36 k-points): 6 s (bands at 14 k-points) and 23 s (bands at 62 k-points) on 4 vCPUs (AMD EPYC).", "r²SCAN+SOC single point with band energies, 7 runs (10 atoms, 36 k-points): from 12 s (bands at 12 k-points) to 84 s (bands at 127 k-points) on 16 vCPUs, summing to 4.4 min.", "Gaussian-process model of a hybrid's correction to the bands, 3 runs: 1 to 2 s each on 4 vCPUs (AMD EPYC), summing to 5 s.", "HSE06+SOC single point with band energies, 2 runs (10 atoms, 36 k-points, light settings): 5.1 min (bands at 12 k-points) and 5.2 min (bands at 18 k-points) on 16 vCPUs (AMD EPYC).", "BoltzTraP2, band interpolation and Boltzmann transport, 3 runs (10 atoms, 24 bands): from 33 s (334 irreducible k-points) to 41 s (456 irreducible k-points) on 4 vCPUs (AMD EPYC), summing to 1.9 min.", "BoltzTraP2, band interpolation and search for valleys (10 atoms, 24 bands, 208 irreducible k-points): 5 s on 4 vCPUs (AMD EPYC).", "Together these used 4.1 vCPU-hours."]}}